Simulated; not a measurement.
{"formula": "V3PtC", "space_group": "R-3m", "property": "Bader charges", "method": {"name": "r²SCAN, with Bader's analysis of the density", "program": "our DFT code", "known_error": "In our tests on over 100 crystals, our DFT code's and VASP's mean charges of an element differed by 0.01 e in the median, and by about 0.3 e at most, in perchlorates, where our DFT code's match a calculation with all the electrons."}, "notes": ["A Bader charge is not an oxidation state: in a salt it's usually smaller, and in an alloy it also counts how the atoms share the space.", "Our own script averages the atoms' charges, and gives any maximum of the density on a bond between two like atoms of a non-metal or metalloid to those atoms.", "Electrons between the atoms, as in an electride, count as an atom's unless the density has a maximum there.", "The values leave out spin–orbit coupling.", "The remaining notes are on the crystal's structure and ground state.", "r²SCAN can give a metal moments that are too large, or that the real one lacks, and can choose the wrong order."], "structure": {"cell": {"a": 5.625, "c": 13.627}, "sites": [["V", "18h", 0.1666, 0.8334, 0.0842], ["Pt", "6c", 0, 0, 0.2515], ["C", "3a", 0, 0, 0], ["C", "3b", 0, 0, 0.5]], "relaxed_in": "r²SCAN", "starting_structure": "a calculated one from the Open Quantum Materials Database"}, "values": {"mean_charges_e": {"V": 1.29, "Pt": -1.87, "C": -1.99}, "mean_basin_volumes_Å3": {"V": 9.4, "Pt": 23.6, "C": 10.5}}, "ground_state": {"method": "r²SCAN", "program": "our DFT code", "energy_above_hull_meV_per_atom": 65, "magnetic_order": "antiferromagnetic"}, "notes_on_the_results": {"notes": ["The remaining notes are on the crystal's structure and ground state.", "The crystal's structure is within 0.1 Å of space group Pm-3m.", "The crystal's relaxation began in space group Imma with 10 atoms in the primitive cell, and didn't keep that symmetry, though it ended within 0.03 Å of some that it had lacked.", "The starting and relaxed structures are both distorted forms of one more symmetric crystal, but about different axes of it. The given structure, and any values by direction, are those of one domain of that distortion. A mixture of domains, or warmth, could average the distortion out."]}, "run_times": {"this_property": ["Our DFT code, r²SCAN single point with Bader charges (20 atoms, 375 k-points, spin-polarised): 2.0 min on 16 vCPUs (Intel Xeon)."]}}